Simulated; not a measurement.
{"formula": "Hf4NbIn3", "space_group": "P4/mmm", "property": "electric field gradients and quadrupole couplings", "method": {"name": "r²SCAN", "program": "dft", "known_error": "In our tests on 74 crystals, 83 quadrupole couplings of various elements lay typically 10% from the measured ones, and within 25% four times in five, though small ones can be far off."}, "notes": ["The gradients are for atoms at rest. Vzz is the tensor's principal value of largest size. A coupling is the size of eQVzz/h, for the isotope's tabulated quadrupole moment Q (Stone, IAEA, INDC(NDS)-0833, 2021). A site's number counts its element's sites in the structure's order.", "Spin–orbit coupling is left out, which can move the gradients at and beside Hf and In. In our tests it moved some heavy elements' by next to nothing, and Bi's in Bi₂Se₃ by over half."], "caution": "Some of these results are doubtful; see the notes after them.", "structure": {"cell": {"a": 3.396, "c": 14.752}, "sites": [["Hf", "2g", 0, 0, 0.1077], ["Hf", "2g", 0, 0, 0.3677], ["Nb", "1c", 0.5, 0.5, 0], ["In", "1d", 0.5, 0.5, 0.5], ["In", "2h", 0.5, 0.5, 0.2371]], "relaxed_in": "r²SCAN", "starting_structure": "a calculated one from the Alexandria database"}, "values": {"sites": {"Hf1": {"Vzz_1e21_V_per_m2": 12.7, "asymmetry": 0.0, "isotope": "177Hf", "quadrupole_coupling_size_MHz": 1036, "highest_NQR_line_MHz": 222}, "Hf2": {"Vzz_1e21_V_per_m2": 7.68, "asymmetry": 0.0, "isotope": "177Hf", "quadrupole_coupling_size_MHz": 626, "highest_NQR_line_MHz": 134}, "Nb": {"Vzz_1e21_V_per_m2": 13.7, "asymmetry": 0.0, "isotope": "93Nb", "quadrupole_coupling_size_MHz": 106, "highest_NQR_line_MHz": 17.7}, "In1": {"Vzz_1e21_V_per_m2": -9.14, "asymmetry": 0.0, "Vzz_axis": "along c", "isotope": "115In", "quadrupole_coupling_size_MHz": 171, "highest_NQR_line_MHz": 28.4}, "In2": {"Vzz_1e21_V_per_m2": -7.36, "asymmetry": 0.0, "Vzz_axis": "along c", "isotope": "115In", "quadrupole_coupling_size_MHz": 137, "highest_NQR_line_MHz": 22.9}}}, "ground_state": {"method": "r²SCAN", "program": "dft", "energy_above_hull_meV_per_atom": 69, "magnetic_order": "none"}, "notes_on_the_results": {"notes": ["By Löwdin's projections, In1's p orbital along the axis of Vzz holds 0.87 electrons, and the two across it 0.75 each on average; In2's p orbital along the axis of Vzz holds 0.88 electrons, and the two across it 0.77 each on average. These counts move charge from anions to cations, so they compare only between sites with like neighbours, and to about 0.03 electron. In our tests an imbalance of under 0.2 electron followed the gradient poorly.", "At Hf1, Hf2 and Nb, a coarser mesh of k-points may change the gradient by up to a quarter, or by 0.04 × 10²¹ V/m² where it is small."]}, "run_times": {"this_property": ["r²SCAN single point with electric field gradients (8 atoms, 2,312 k-points): 19 s on 16 vCPUs (AMD EPYC).", "r²SCAN single point with electric field gradients (8 atoms, 1,014 k-points): 42 s on 4 vCPUs (Intel Xeon).", "r²SCAN single point (8 atoms, 512 k-points): 39 s on 4 vCPUs (Intel Xeon).", "Together these used 10 vCPU-minutes."]}}